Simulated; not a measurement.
{"formula": "Au5Sn", "space_group": "R32", "property": "electron–phonon coupling and superconductivity", "method": {"name": "Harmonic phonons and their coupling to the electrons by linear response in r²SCAN, without spin–orbit coupling, and then the isotropic Eliashberg equations, with an assumed μ* of 0.13, the conventional value (arXiv:cond-mat/9604124), which we take at the phonons' root mean square energy", "program": "dft", "known_error": "In our tests on 39 superconductors it gave 0.3 to 5.5 times the measured transition temperature, and typically 1.3 times, on 20 its λ was typically 1.5 times the value inferred from experiment, and a few metals that hardly superconduct, or don't, got transitions of up to 12 K."}, "notes": ["The mesh of phonons stands for a supercell 13 Å wide. The electrons' smearing of 0.4 eV, with which the phonons were calculated, can hide a weak charge-density wave. For the sums over the Fermi surface, the phonons and their coupling were interpolated onto a much denser mesh.", "Spin–orbit coupling is left out, which may matter with Au.", "Our own script gets the gap at 0 K, which is Δ and not 2Δ, from the isotropic transition by Mitrović's fit, the coherence length from that gap, and the penetration depth from λ and the plasma energy, as means over directions for a crystal without defects."], "caution": "Some of these results are doubtful; see the notes after them.", "structure": {"cell": {"a": 5.133, "c": 14.511}, "sites": [["Au", "6c", 0, 0, 0.1698], ["Au", "9d", 0.6716, 0, 0], ["Sn", "3b", 0, 0, 0.5]], "relaxed_in": "r²SCAN", "starting_structure": "a measured one from the Crystallography Open Database"}, "values": {"electron_phonon_coupling_lambda": 0.58, "lambda_by_the_element_that_moves": {"Au": 0.51, "Sn": 0.07}, "three_lowest_branches_share_of_lambda_percent": 37, "most_strongly_coupled_share_of_the_zone_that_gives_half_of_lambda_percent": 44, "superconducting_temperature_K": 0.84, "superconducting_temperature_at_other_mu_star_K": {"0.10": 1.3, "0.16": 0.51}, "superconducting_temperature_anisotropic_K": 0.86, "superconducting_temperature_by_mcmillans_formula_K": 0.96, "superconducting_temperature_by_allen_and_dynes_formula_K": 0.99, "superconducting_gap_meV": 0.13, "london_penetration_depth_nm": 37, "coherence_length_nm": 1100, "sommerfeld_coefficient_with_phonon_enhancement_mJ_per_K2_per_mol_of_formula_units": 6.1, "states_of_both_spins_at_fermi_level_per_eV_per_atom": 0.27, "plasma_energy_eV": 6.6, "root_mean_square_fermi_speed_1e6_m_per_s": 1.07, "coupling_weighted_logarithmic_mean_phonon_energy_meV": 5.8, "coupling_weighted_root_mean_square_phonon_energy_meV": 7.7, "lambda_times_mean_square_phonon_energy_meV2": 34, "phonon_energy_below_which_half_of_lambda_lies_meV": 5.7, "highest_phonon_energy_meV": 16}, "measured": ["Measured: superconducting temperature 1.1 K."], "ground_state": {"method": "r²SCAN", "program": "dft", "energy_above_hull_meV_per_atom": 36, "magnetic_order": "none"}, "notes_on_the_results": {"notes": ["The anisotropic transition temperature is from equations that let the gap vary over the Fermi surface, and follow the density of states away from the Fermi level. At a quarter of that temperature, the middle 90% of the states at the Fermi level have gaps of 0.112 to 0.151 meV, a spread of 29% of their mean. With a transition under 1 K, that spread is unsure, and isn't among the values.", "With an eighth of the points on the mesh for the Fermi surface, λ comes out within 1%, and the transition within 0.1 K. The full mesh's density of states is within 3% of the converged one. The phonons' own mesh wasn't refined. At q = (0, 0, 1.5) and q = (0.5, 0, 0.5) in the reciprocal axes of the cell that is given, where a distortion would double the primitive cell, the phonons are merely interpolated, so an instability there could be missed."]}, "run_times": {"this_property": ["r²SCAN single point, 2 runs (6 atoms): 7 s (108 k-points) and 19 s (800 k-points) on 4 vCPUs (AMD EPYC).", "r²SCAN relaxation (6 atoms, 432 k-points, 4 steps): 16 s on 4 vCPUs (AMD EPYC).", "r²SCAN DFPT electron–phonon coupling with its ground state, Boltzmann resistivity and Eliashberg equations (6 atoms, 432 k-points, 16-point q-mesh, 8,192-point fine k- and q-mesh): 15 min on 60 vCPUs (AMD EPYC).", "Together these used 15 vCPU-hours."]}}